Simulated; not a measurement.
{"formula": "Ba2In3Bi2", "space_group": "C2/m", "property": "orbital make-up of the electronic states", "method": {"name": "r²SCAN+rVV10, with Löwdin's projections of the states", "program": "our DFT code", "known_error": "In our tests on 61 crystals, our DFT code and VASP agreed within 0.05 eV on a centre and 1 point on a share nine times in ten, but another choice of orbitals often changes a share by 10 to 60% of itself, and typically moves a centre by 0.1 eV, or by 0.3 for an early metal's d and 0.7 for a metal's p."}, "notes": ["Our DFT code projects the states on free atoms' orbitals, made orthogonal by Löwdin's method, and our own script averages over energy, so counts and shares are approximate.", "A shell's centre is the mean energy of the middle 80% of its filled states, over all its element's atoms, and its marks are the means around their 10% and 90% points. Its count includes its share of the bonds, so a formally empty shell has one too.", "Energies are from the Fermi level, and states are counted down to −17 eV. A shell may have gaps between its marks, so its centre is a mean and needn't be a level. Weight in a distant band can pull a mark far out, and the centre too.", "Densities of states are of both spins, and are converged to about 5%, except beside narrow peaks and in dips. Those at the Fermi level are averaged over about 0.1 eV, so beside a steep edge they take in its tail.", "The rest of the states lies in shells that aren't named, such as most elements' outer s, or in no orbital, as between the atoms. Most metals' empty p shells aren't projected on, so their neighbours' counts and shares take in part of that weight.", "The empty d shell of Ba is projected on for the shares, and not for the counts.", "The d shell of Ba is wide enough to take in part of the neighbours' states, so its weight at the Fermi level can be too high.", "These states are calculated without spin–orbit coupling, which would split Ba 5p, Bi 6p and In 5p."], "caution": "The crystal's structure or ground state is in some doubt; see the notes after the results.", "structure": {"cell": {"a": 13.053, "b": 5.013, "c": 7.508, "beta": 94.17}, "sites": [["Ba", "4i", 0.3567, 0, 0.278], ["In", "2a", 0, 0, 0], ["In", "4i", 0.0726, 0, 0.3692], ["Bi", "4i", 0.347, 0, 0.79]], "relaxed_in": "r²SCAN+rVV10", "starting_structure": "a calculated one from the Alexandria database"}, "values": {"filled_shells": {"Ba 5p": {"electrons_per_atom": 6.0, "centre_eV": -14.23, "lower_mark_eV": -14.3, "upper_mark_eV": -14.0}, "In 5s": {"electrons_per_atom": 1.3, "centre_eV": -5.66, "lower_mark_eV": -8.4, "upper_mark_eV": -2.0}, "In 5p": {"electrons_per_atom": 2.2, "centre_eV": null, "lower_mark_eV": null, "upper_mark_eV": -0.7}, "Bi 6s": {"electrons_per_atom": 1.8, "centre_eV": -10.92, "lower_mark_eV": -11.6, "upper_mark_eV": -7.2}, "Bi 6p": {"electrons_per_atom": 3.8, "centre_eV": -2.32, "lower_mark_eV": -5.3, "upper_mark_eV": -0.9}}, "states_at_the_fermi_level_per_eV_per_atom": 0.36, "mean_states_per_eV_per_atom_in_ranges_from_the_fermi_level": {"−1.5 to 0 eV": 0.43, "−0.3 to 0 eV": 0.3, "0 to 0.3 eV": 0.43, "0 to 1.5 eV": 0.51}, "shares_at_the_fermi_level_percent": {"Bi 6p": 31, "In 5p": 28, "Ba 5d": 22, "In 5s": 10, "Bi 6s": 4, "the rest": 5}, "states_at_the_fermi_level_per_eV_per_atom_of_its_element": {"Ba 5d": 0.28, "In 5s": 0.087, "In 5p": 0.24, "Bi 6s": 0.046, "Bi 6p": 0.39}}, "ground_state": {"method": "r²SCAN+rVV10", "program": "our DFT code", "energy_above_hull_meV_per_atom": 78, "magnetic_order": "none"}, "notes_on_the_results": {"notes": ["Part of In 5p lies far down, among the s bands, which pull its lower mark down to −9.6 eV, and can pull its centre too, which comes out at −2.97 eV, so neither is given as a value.", "Within 1.5 eV of the Fermi level the density of states, per eV and atom and averaged over about 0.1 eV, is highest (0.71) at the lower end of that range. Within 1.5 eV of the Fermi level it is lowest (0.26) at −0.25 eV.", "The remaining notes are on the crystal's structure and ground state.", "The crystal's relaxation moved far from the starting structure."]}, "run_times": {"this_property": ["Our DFT code, r²SCAN+rVV10 single point with density of states, 2 runs (7 atoms, 320 k-points, 1,764-point k-mesh for the density of states): 45 to 56 s each on 16 vCPUs (AMD EPYC).", "Of these, the runs added for the analysis of the shells (methods run: r²SCAN+rVV10) used 15 vCPU-minutes.", "Of these, the runs added for the analysis of the Fermi level (methods run: r²SCAN+rVV10) used 12 vCPU-minutes.", "A calculation may also rest on runs that weren't added for it."]}}